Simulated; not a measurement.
{"series": "H that takes the H off one passivated site (at H107, a dangling bond on Ge, backed by two Si and one Ge) in a stack of SiO₂ on relaxed Si₀.₇₅Ge₀.₂₅(001), by that H", "what_changes": "that H", "about": "These values are gathered from the members' own records, and the series may have further members that aren't given here. A pair of members is compared in the methods that have both. The methods disagree on it if two put it in opposite orders, each by more than any stated margin, and it's otherwise too close to tell if one is within that margin. Signs are counted likewise. A percentage is null where the mean size is within the margin. Agreement between methods doesn't show that they're right.", "quantities": [{"quantity": "the barrier from the start, in eV", "methods_and_checks": ["Plane-wave PAW DFT, with waves that fade out about a cutoff of 510 eV and end at 561, the one k-point (¼, ¼, ¼) and 0.01 eV of Gaussian smearing. A learned potential proposed each route, and r²SCAN and HSE06 each relaxed its ends and its elastic band, unless a member's note says otherwise. The other hybrids are single points on HSE06's path, and the other functionals on r²SCAN's. Each member has its own lowest route, so the partner atoms can differ, as well as what the series changes. A route has a start and an end. Each is this route's own local minimum, with the reactants or the products side by side, and their lowest form can lie well under it. A site alone was relaxed once from the clean stack's structure, with no search for lower forms. Against 10 measured activation energies of H₂'s reaction with dangling bonds and of the H's loss, with zero-point terms, HSE06 was 0.35 eV off on average (16% of their size). That missed our marks, but beat predicting no change between like cases. The others' mean misses were: HISS 0.36 eV (17%), r²SCAN 0.39 eV (18%). At the Si and Ge of a channel, its barriers counted from H₂ in the gas were on average 0.33 eV too low (21%), and its energies to free an H atom 0.48 eV too high (18%). Some of the measured barriers count from H₂ dissolved in the oxide, which could move that first error by 0.1 eV (6%) either way. Those are all in Si, SiGe, SiC or SiO₂, and no other material's, passivant's or step's energy was checked. On SiO₂ on relaxed Si₀.₇₅Ge₀.₂₅(001): The alloy's order has two planes of pure Si and two of half Ge in turn, which a trend with depth will follow."], "members": [{"member": "H in a bond of the channel, with the charge +1", "note": "The step is Ge–H + H in a bond of the channel → bare Ge + H₂, in a cell of charge +1. In r²SCAN another route's start, with the reactants placed otherwise, lies 0.54 eV under this one's, so the barrier from there is that much higher.", "HSE06": 0.77, "HISS": 0.9, "r²SCAN": 0.74}, {"member": "a proton on an anion", "note": "The step is Ge–H + H on an anion → bare Ge + H₂, in a cell of charge +1. In r²SCAN another route's start, with the reactants placed otherwise, lies 0.13 eV under this one's, so the barrier from there is that much higher.", "HSE06": 0.13, "HISS": 0.22, "r²SCAN": 0.05}], "agreement": {"margin": 0.05, "all methods": {"on_each_member's_sign": {"agree": 1, "disagree": 0, "too_close_to_tell": 1}, "on_each_pair's_order": {"agree": 1, "disagree": 0}}, "HISS against HSE06": {"on_each_member's_sign": {"agree": 2, "disagree": 0}, "on_each_pair's_order": {"agree": 1, "disagree": 0}, "mean_difference": 0.11, "mean_absolute_difference_as_percent_of_the_mean_size": 24.4, "mean_absolute_difference_in_changes_between_members_as_percent_of_their_mean_size": 6.3}, "r²SCAN against HSE06": {"on_each_member's_sign": {"agree": 1, "disagree": 0, "too_close_to_tell": 1}, "on_each_pair's_order": {"agree": 1, "disagree": 0}, "mean_difference": -0.055, "mean_absolute_difference_as_percent_of_the_mean_size": 12.2, "mean_absolute_difference_in_changes_between_members_as_percent_of_their_mean_size": 7.8}}}, {"quantity": "the reverse barrier, in eV", "methods_and_checks": ["Plane-wave PAW DFT, with waves that fade out about a cutoff of 510 eV and end at 561, the one k-point (¼, ¼, ¼) and 0.01 eV of Gaussian smearing. A learned potential proposed each route, and r²SCAN and HSE06 each relaxed its ends and its elastic band, unless a member's note says otherwise. The other hybrids are single points on HSE06's path, and the other functionals on r²SCAN's. Each member has its own lowest route, so the partner atoms can differ, as well as what the series changes. A route has a start and an end. Each is this route's own local minimum, with the reactants or the products side by side, and their lowest form can lie well under it. A site alone was relaxed once from the clean stack's structure, with no search for lower forms. Against 10 measured activation energies of H₂'s reaction with dangling bonds and of the H's loss, with zero-point terms, HSE06 was 0.35 eV off on average (16% of their size). That missed our marks, but beat predicting no change between like cases. The others' mean misses were: HISS 0.36 eV (17%), r²SCAN 0.39 eV (18%). At the Si and Ge of a channel, its barriers counted from H₂ in the gas were on average 0.33 eV too low (21%), and its energies to free an H atom 0.48 eV too high (18%). Some of the measured barriers count from H₂ dissolved in the oxide, which could move that first error by 0.1 eV (6%) either way. Those are all in Si, SiGe, SiC or SiO₂, and no other material's, passivant's or step's energy was checked. On SiO₂ on relaxed Si₀.₇₅Ge₀.₂₅(001): The alloy's order has two planes of pure Si and two of half Ge in turn, which a trend with depth will follow."], "members": [{"member": "H in a bond of the channel, with the charge +1", "note": "The step is Ge–H + H in a bond of the channel → bare Ge + H₂, in a cell of charge +1. In r²SCAN another route's start, with the reactants placed otherwise, lies 0.54 eV under this one's, so the barrier from there is that much higher.", "HSE06": 0.82, "HISS": 0.9, "r²SCAN": 0.78}, {"member": "a proton on an anion", "note": "The step is Ge–H + H on an anion → bare Ge + H₂, in a cell of charge +1. In r²SCAN another route's start, with the reactants placed otherwise, lies 0.13 eV under this one's, so the barrier from there is that much higher.", "HSE06": 0.34, "HISS": 0.37, "r²SCAN": 0.33}], "agreement": {"margin": 0.05, "all methods": {"on_each_member's_sign": {"agree": 2, "disagree": 0}, "on_each_pair's_order": {"agree": 1, "disagree": 0}}, "HISS against HSE06": {"on_each_member's_sign": {"agree": 2, "disagree": 0}, "on_each_pair's_order": {"agree": 1, "disagree": 0}, "mean_difference": 0.055, "mean_absolute_difference_as_percent_of_the_mean_size": 9.5, "mean_absolute_difference_in_changes_between_members_as_percent_of_their_mean_size": 10.4}, "r²SCAN against HSE06": {"on_each_member's_sign": {"agree": 2, "disagree": 0}, "on_each_pair's_order": {"agree": 1, "disagree": 0}, "mean_difference": -0.025, "mean_absolute_difference_as_percent_of_the_mean_size": 4.3, "mean_absolute_difference_in_changes_between_members_as_percent_of_their_mean_size": 6.2}}}, {"quantity": "the reaction energy, in eV", "methods_and_checks": ["Plane-wave PAW DFT, with waves that fade out about a cutoff of 510 eV and end at 561, the one k-point (¼, ¼, ¼) and 0.01 eV of Gaussian smearing. A learned potential proposed each route, and r²SCAN and HSE06 each relaxed its ends and its elastic band, unless a member's note says otherwise. The other hybrids are single points on HSE06's path, and the other functionals on r²SCAN's. Each member has its own lowest route, so the partner atoms can differ, as well as what the series changes. A route has a start and an end. Each is this route's own local minimum, with the reactants or the products side by side, and their lowest form can lie well under it. A site alone was relaxed once from the clean stack's structure, with no search for lower forms. Against 10 measured activation energies of H₂'s reaction with dangling bonds and of the H's loss, with zero-point terms, HSE06 was 0.35 eV off on average (16% of their size). That missed our marks, but beat predicting no change between like cases. The others' mean misses were: HISS 0.36 eV (17%), r²SCAN 0.39 eV (18%). At the Si and Ge of a channel, its barriers counted from H₂ in the gas were on average 0.33 eV too low (21%), and its energies to free an H atom 0.48 eV too high (18%). Some of the measured barriers count from H₂ dissolved in the oxide, which could move that first error by 0.1 eV (6%) either way. Those are all in Si, SiGe, SiC or SiO₂, and no other material's, passivant's or step's energy was checked. On SiO₂ on relaxed Si₀.₇₅Ge₀.₂₅(001): The alloy's order has two planes of pure Si and two of half Ge in turn, which a trend with depth will follow."], "members": [{"member": "H in a bond of the channel, with the charge +1", "note": "The step is Ge–H + H in a bond of the channel → bare Ge + H₂, in a cell of charge +1. In r²SCAN another route's start, with the reactants placed otherwise, lies 0.54 eV under this one's, so the barrier from there is that much higher.", "HSE06": -0.05, "HISS": 0.0, "r²SCAN": -0.04}, {"member": "a proton on an anion", "note": "The step is Ge–H + H on an anion → bare Ge + H₂, in a cell of charge +1. In r²SCAN another route's start, with the reactants placed otherwise, lies 0.13 eV under this one's, so the barrier from there is that much higher.", "HSE06": -0.21, "HISS": -0.15, "r²SCAN": -0.28}], "agreement": {"margin": 0.05, "all methods": {"on_each_member's_sign": {"agree": 1, "disagree": 0, "too_close_to_tell": 1}, "on_each_pair's_order": {"agree": 1, "disagree": 0}}, "HISS against HSE06": {"on_each_member's_sign": {"agree": 1, "disagree": 0, "too_close_to_tell": 1}, "on_each_pair's_order": {"agree": 1, "disagree": 0}, "mean_difference": 0.055, "mean_absolute_difference_as_percent_of_the_mean_size": 42.3, "mean_absolute_difference_in_changes_between_members_as_percent_of_their_mean_size": 6.2}, "r²SCAN against HSE06": {"on_each_member's_sign": {"agree": 1, "disagree": 0, "too_close_to_tell": 1}, "on_each_pair's_order": {"agree": 1, "disagree": 0}, "mean_difference": -0.03, "mean_absolute_difference_as_percent_of_the_mean_size": 30.8, "mean_absolute_difference_in_changes_between_members_as_percent_of_their_mean_size": 50.0}}}]}